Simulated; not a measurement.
{"formula": "Co3Pt12Cu", "space_group": "P4/mmm", "property": "orbital make-up of the electronic states", "method": {"name": "r²SCAN, with Löwdin's projections of the states", "program": "our DFT code", "known_error": "In our tests on 61 crystals, our DFT code and VASP agreed within 0.05 eV on a centre and 1 point on a share nine times in ten, but another choice of orbitals often changes a share by 10 to 60% of itself, and typically moves a centre by 0.1 eV, or by 0.3 for an early metal's d and 0.7 for a metal's p."}, "notes": ["Our DFT code projects the states on free atoms' orbitals, made orthogonal by Löwdin's method, and our own script averages over energy, so counts and shares are approximate.", "A shell's centre is the mean energy of the middle 80% of its filled states, over all its element's atoms, and its marks are the means around their 10% and 90% points. Its count includes its share of the bonds, so a formally empty shell has one too.", "Energies are from the Fermi level, and states are counted down to −12 eV. A shell may have gaps between its marks, so its centre is a mean and needn't be a level. Weight in a distant band can pull a mark far out, and the centre too.", "Densities of states are of both spins, and are converged to about 5%, except beside narrow peaks and in dips. Those at the Fermi level are averaged over about 0.1 eV, so beside a steep edge they take in its tail.", "The rest of the states lies in shells that aren't named, such as most elements' outer s, or in no orbital, as between the atoms. Most metals' empty p shells aren't projected on, so their neighbours' counts and shares take in part of that weight.", "These states are calculated without spin–orbit coupling, which would split Pt 5d.", "The remaining notes are on the crystal's structure and ground state.", "r²SCAN can give a metal moments that are too large, or that the real one lacks, and can choose the wrong order."], "caution": "The crystal's structure or ground state is in some doubt; see the notes after the results.", "values": {"filled_shells": {"Co 3d": {"electrons_per_atom": 7.5, "centre_eV": -2.81, "lower_mark_eV": -5.2, "upper_mark_eV": -0.7}, "Pt 5d": {"electrons_per_atom": 9.0, "centre_eV": -3.59, "lower_mark_eV": -6.2, "upper_mark_eV": -1.0}, "Cu 3d": {"electrons_per_atom": 9.7, "centre_eV": -2.31, "lower_mark_eV": -4.1, "upper_mark_eV": -1.0}}, "states_at_the_fermi_level_per_eV_per_atom": 0.85, "mean_states_per_eV_per_atom_in_ranges_from_the_fermi_level": {"−1.5 to 0 eV": 1.21, "−0.3 to 0 eV": 0.82, "0 to 0.3 eV": 0.8, "0 to 1.5 eV": 0.67}, "shares_at_the_fermi_level_percent": {"Pt 5d": 73, "Co 3d": 13, "Cu 3d": 2, "the rest": 11}, "states_at_the_fermi_level_per_eV_per_atom_of_its_element": {"Co 3d": 0.59, "Pt 5d": 0.83, "Cu 3d": 0.32}}, "structure": {"cell": {"a": 3.871, "c": 15.455}, "sites": [["Co", "1a", 0, 0, 0], ["Co", "2g", 0, 0, 0.2512], ["Pt", "1c", 0.5, 0.5, 0], ["Pt", "1d", 0.5, 0.5, 0.5], ["Pt", "2h", 0.5, 0.5, 0.2501], ["Pt", "4i", 0, 0.5, 0.1252], ["Pt", "4i", 0, 0.5, 0.3747], ["Cu", "1b", 0, 0, 0.5]], "relaxed_in": "r²SCAN", "starting_structure": "a calculated one from the Alexandria database"}, "ground_state": {"method": "r²SCAN", "program": "our DFT code", "energy_above_hull_meV_per_atom": 0, "magnetic_order": "ferromagnetic", "kind_of_order_is_decided_in_this_method": false}, "notes_on_the_results": {"notes": ["Within 1.5 eV of the Fermi level the density of states, per eV and atom and averaged over about 0.1 eV, is highest (1.68) at the lower end of that range. Within 1.5 eV of the Fermi level it is lowest (0.32) at the upper end of that range.", "The remaining notes are on the crystal's structure and ground state.", "The magnetic order is undecided, since the lowest states are too close to rank with confidence."]}, "run_times": {"this_property": ["Our DFT code, r²SCAN single point with density of states (16 atoms, 243 k-points, 1,445-point k-mesh for the density of states, spin-polarised): 1.8 min on 16 vCPUs (Intel Xeon)."]}}